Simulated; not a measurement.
{"material": "amorphous B₀.₉Al₀.₁O₁.₅ on Si", "family": "amorphous insulators on silicon, germanium and other cubic channels", "design": {"channel": "Si", "host": "B", "guest": "Al", "share": 0.1, "nitrogen": 0}, "what": "one cell of amorphous B₀.₉Al₀.₁O₁.₅", "formula": "Al5B47O78", "method": "Quenched from the melt with the learned potential PET-MAD, which also gave the vibrations, and relaxed with its cell in r²SCAN (our DFT code). The gap with vibrations is from one snapshot, so its difference from the gap at rest is noisy. A gap is at Γ. It passes over one filled level for every 20 anions, and up to as many empty ones that are spread over fewer than ten atoms. The optical permittivity is from r²SCAN in VASP.", "check_against_measurements": {"summary": "This method failed its check, against internal photoemission from one group on 12 channels and photoemission from seven groups on silicon. Between channels, a change in the insulator's conduction edge over the channel's valence edge was 0.68 eV off (root mean square), where 0.5 was allowed and predicting no change gives 0.70. A change of insulator was 0.69 eV off for electrons, against 0.64, and 0.87 for holes, against 0.92. Without silica, both were about twice as far off as predicting no change. Against internal photoemission, the conduction edges of insulators other than silica lay 0.5 eV too low on silicon, on average, and 0.5 eV too high on germanium. Barriers for holes were 0.7 eV too high on average, and Al₂O₃'s and HfO₂'s on silicon 0.9 to 2.3 eV too high. Nine of the alloy channels weren't compared, SiGe among them. The channel's gap, which the barrier for electrons subtracts, is unchecked, as are the density, the permittivity and the bonds.", "properties": {}}, "caveats": ["By our own rule, a cell is partly crystallised if its cations' strongest Bragg peak is over half a perfect crystal's. Glassy ones have 0.15 to 0.4 of it, and some lie between.", "The hybrid's gaps of these glasses can miss those of real films by about 2 eV either way. Silica's is 9.9 eV against a measured 8.9 (Afanas'ev and Stesmans, 2000)."], "quench_ps": 14.4, "partly_crystallised": false, "density_g_cm3": 1.655, "optical_permittivity_zz": 1.962, "gap_ev": {"r2scan": 5.95, "hse06": 7.053, "dielectric_dependent_pbe0": 10.436, "dielectric_dependent_pbe0_with_vibrations": 9.969}, "cations": {"Al": {"anions_around": 4.0, "median_bond_angstrom": 1.723}, "B": {"anions_around": 3.0, "median_bond_angstrom": 1.367}}, "largest_force_left_ev_angstrom": 0.055, "structure_from_learned_potential": {"lattice_angstrom": [[12.302, 0.0, 0.0], [0.0, 12.302, 0.0], [0.0, 0.0, 12.302]], "sites_fractional": [["B", 0.5257, 0.7774, 0.0653], ["B", 0.096, 0.6028, 0.8545], ["B", 0.8197, 0.2448, 0.9403], ["O", 0.378, 0.0874, 0.7703], ["O", 0.6622, 0.1695, 0.3758], ["B", 0.4051, 0.8327, 0.9162], ["Al", 0.1195, 0.3723, 0.0967], ["O", 0.9997, 0.1433, 0.2984], ["B", 0.3026, 0.6917, 0.3312], ["O", 0.9758, 0.3907, 0.4914], ["O", 0.4588, 0.0848, 0.2497], ["B", 0.3669, 0.0238, 0.2712], ["O", 0.6662, 0.0204, 0.9654], ["O", 0.3347, 0.429, 0.8808], ["B", 0.0135, 0.5717, 0.1569], ["O", 0.0099, 0.9181, 0.0856], ["B", 0.7058, 0.7046, 0.0522], ["O", 0.297, 0.8041, 0.9191], ["O", 0.7004, 0.3125, 0.708], ["O", 0.8682, 0.8116, 0.4367], ["O", 0.0406, 0.23, 0.8119], ["O", 0.8774, 0.3247, 0.6429], ["B", 0.2498, 0.7044, 0.9144], ["B", 0.6672, 0.2273, 0.2815], ["B", 0.0396, 0.8588, 0.6582], ["O", 0.963, 0.7858, 0.6816], ["O", 0.4133, 0.2653, 0.8393], ["B", 0.6191, 0.734, 0.4115], ["O", 0.9627, 0.9673, 0.3618], ["B", 0.8086, 0.5508, 0.1447], ["O", 0.2222, 0.2771, 0.8302], ["O", 0.8075, 0.9917, 0.4652], ["B", 0.2413, 0.0709, 0.1248], ["O", 0.6755, 0.0944, 0.5524], ["O", 0.0923, 0.322, 0.97], ["O", 0.1396, 0.6978, 0.898], ["B", 0.2687, 0.5164, 0.8821], ["O", 0.0619, 0.2822, 0.6254], ["O", 0.7893, 0.6365, 0.077], ["O", 0.1981, 0.6771, 0.281], ["O", 0.7378, 0.2724, 0.521], ["O", 0.8039, 0.1392, 0.9099], ["B", 0.3351, 0.7074, 0.5406], ["B", 0.9717, 0.3318, 0.5845], ["O", 0.842, 0.9924, 0.0354], ["O", 0.3792, 0.9301, 0.3243], ["B", 0.9963, 0.0712, 0.3835], ["B", 0.6918, 0.1803, 0.4815], ["B", 0.8076, 0.5881, 0.5433], ["B", 0.1308, 0.7304, 0.2], ["Al", 0.4727, 0.8352, 0.276], ["Al", 0.136, 0.6295, 0.4109], ["B", 0.3748, 0.9775, 0.779], ["O", 0.1628, 0.5125, 0.8468], ["O", 0.018, 0.9365, 0.579], ["O", 0.4138, 0.2553, 0.1635], ["O", 0.7786, 0.6951, 0.8196], ["O", 0.1859, 0.9929, 0.0684], ["O", 0.6888, 0.4772, 0.8064], ["O", 0.6634, 0.4444, 0.3518], ["B", 0.9593, 0.2141, 0.0831], ["O", 0.7666, 0.8859, 0.8199], ["O", 0.1648, 0.8255, 0.1599], ["B", 0.3088, 0.255, 0.1288], ["B", 0.8829, 0.9206, 0.4254], ["O", 0.0185, 0.2774, 0.1641], ["O", 0.7301, 0.4807, 0.176], ["O", 0.9922, 0.1099, 0.0735], ["B", 0.0515, 0.204, 0.7053], ["B", 0.1192, 0.9127, 0.1045], ["O", 0.0731, 0.3227, 0.339], ["B", 0.1191, 0.2813, 0.8732], ["B", 0.7386, 0.0041, 0.5516], ["O", 0.6304, 0.0151, 0.7732], ["O", 0.5275, 0.1272, 0.8905], ["O", 0.1404, 0.8617, 0.7068], ["O", 0.6213, 0.7362, 0.5249], ["O", 0.8785, 0.2678, 0.0339], ["B", 0.676, 0.5396, 0.4058], ["O", 0.7276, 0.7888, 0.9805], ["B", 0.772, 0.0504, 0.9718], ["O", 0.5887, 0.819, 0.3533], ["B", 0.3201, 0.3233, 0.8499], ["B", 0.4848, 0.1819, 0.2046], ["O", 0.9943, 0.5987, 0.817], ["B", 0.9479, 0.0081, 0.0626], ["B", 0.6061, 0.0521, 0.8764], ["O", 0.7438, 0.9347, 0.6381], ["O", 0.487, 0.7737, 0.9603], ["B", 0.7117, 0.9459, 0.7435], ["O", 0.5914, 0.2142, 0.2028], ["O", 0.2655, 0.056, 0.2332], ["B", 0.7699, 0.3025, 0.6235], ["Al", 0.6941, 0.5985, 0.7423], ["O", 0.5762, 0.6545, 0.6916], ["B", 0.2442, 0.8485, 0.6728], ["O", 0.4293, 0.9265, 0.8618], ["B", 0.7553, 0.7917, 0.8761], ["O", 0.2472, 0.343, 0.1435], ["O", 0.9122, 0.5325, 0.1809], ["O", 0.3954, 0.7132, 0.2908], ["O", 0.4392, 0.6835, 0.5543], ["B", 0.7215, 0.3732, 0.8015], ["O", 0.3123, 0.6126, 0.9179], ["O", 0.2678, 0.1643, 0.0726], ["B", 0.0322, 0.0462, 0.5803], ["O", 0.4866, 0.8485, 0.1367], ["O", 0.0919, 0.5074, 0.1192], ["O", 0.0434, 0.7267, 0.4418], ["O", 0.7194, 0.5313, 0.5096], ["O", 0.0258, 0.1051, 0.4853], ["B", 0.029, 0.2463, 0.2749], ["O", 0.7764, 0.331, 0.8888], ["O", 0.0358, 0.6805, 0.1797], ["O", 0.0468, 0.0963, 0.6777], ["Al", 0.906, 0.6767, 0.7449], ["O", 0.2644, 0.761, 0.6045], ["O", 0.2788, 0.665, 0.4439], ["B", 0.9344, 0.7244, 0.4521], ["O", 0.8844, 0.6264, 0.4748], ["B", 0.5467, 0.6928, 0.5939], ["O", 0.605, 0.7011, 0.0946], ["O", 0.6476, 0.6364, 0.3618], ["B", 0.056, 0.4031, 0.415], ["O", 0.3257, 0.9167, 0.6997], ["O", 0.8173, 0.5998, 0.6547], ["B", 0.4386, 0.1584, 0.8323], ["B", 0.7154, 0.4099, 0.2596], ["O", 0.7466, 0.3033, 0.2576], ["O", 0.1152, 0.4945, 0.4093]]}, "structure_after_r2scan": {"lattice_angstrom": [[12.178, 0.028, -0.183], [0.028, 12.455, 0.35], [-0.183, 0.35, 12.519]], "sites_fractional": [["B", 0.5371, 0.7526, 0.0666], ["B", 0.0986, 0.5865, 0.8289], ["B", 0.8157, 0.2527, 0.9491], ["O", 0.3763, 0.0596, 0.7631], ["O", 0.6414, 0.1879, 0.3975], ["B", 0.4145, 0.8044, 0.916], ["Al", 0.1311, 0.3709, 0.0896], ["O", 0.9885, 0.1678, 0.3097], ["B", 0.3026, 0.6877, 0.337], ["O", 0.9701, 0.3957, 0.4838], ["O", 0.4628, 0.0522, 0.2339], ["B", 0.3642, 0.0012, 0.2563], ["O", 0.6664, 0.0165, 0.9727], ["O", 0.34, 0.4133, 0.8192], ["B", 0.0347, 0.5664, 0.1455], ["O", 0.016, 0.9272, 0.0903], ["B", 0.7262, 0.6942, 0.0577], ["O", 0.3071, 0.7712, 0.9138], ["O", 0.7009, 0.328, 0.7156], ["O", 0.86, 0.8302, 0.4457], ["O", 0.0301, 0.2401, 0.8155], ["O", 0.8727, 0.3512, 0.6409], ["B", 0.2603, 0.6775, 0.8871], ["B", 0.6583, 0.2266, 0.2951], ["B", 0.0398, 0.8727, 0.6605], ["O", 0.9718, 0.7919, 0.6842], ["O", 0.4062, 0.2416, 0.8038], ["B", 0.6137, 0.7288, 0.4123], ["O", 0.9452, 0.9933, 0.3743], ["B", 0.8333, 0.546, 0.1607], ["O", 0.2181, 0.2622, 0.8337], ["O", 0.7899, 0.0029, 0.4757], ["B", 0.2463, 0.0707, 0.114], ["O", 0.6725, 0.1071, 0.5711], ["O", 0.0981, 0.3214, 0.9685], ["O", 0.1481, 0.6734, 0.8755], ["B", 0.2748, 0.4994, 0.8315], ["O", 0.0541, 0.293, 0.6302], ["O", 0.8129, 0.6282, 0.0854], ["O", 0.1972, 0.685, 0.2826], ["O", 0.728, 0.2852, 0.5342], ["O", 0.7896, 0.151, 0.9228], ["B", 0.324, 0.7147, 0.5413], ["B", 0.9658, 0.3464, 0.5828], ["O", 0.8443, 0.0051, 0.0499], ["O", 0.3689, 0.9033, 0.3049], ["B", 0.9786, 0.0949, 0.3952], ["B", 0.6805, 0.1952, 0.4998], ["B", 0.8015, 0.6012, 0.5458], ["B", 0.1407, 0.7313, 0.1877], ["Al", 0.4708, 0.8147, 0.2675], ["Al", 0.1262, 0.6425, 0.4077], ["B", 0.382, 0.9509, 0.7796], ["O", 0.1636, 0.4982, 0.8095], ["O", 0.0047, 0.9559, 0.5896], ["O", 0.419, 0.2372, 0.1821], ["O", 0.7837, 0.7037, 0.8194], ["O", 0.1932, 0.9967, 0.0548], ["O", 0.6908, 0.4894, 0.8056], ["O", 0.6618, 0.4428, 0.3652], ["B", 0.9646, 0.2193, 0.0912], ["O", 0.7765, 0.8918, 0.8325], ["O", 0.1753, 0.8267, 0.1475], ["B", 0.3178, 0.2466, 0.1329], ["B", 0.8686, 0.939, 0.4356], ["O", 0.0269, 0.2845, 0.1641], ["O", 0.7528, 0.4884, 0.2066], ["O", 0.9997, 0.1165, 0.0887], ["B", 0.0359, 0.2159, 0.7113], ["B", 0.1279, 0.9173, 0.0971], ["O", 0.0686, 0.346, 0.3323], ["B", 0.1165, 0.2797, 0.8748], ["B", 0.7316, 0.0151, 0.5654], ["O", 0.6299, 0.0125, 0.783], ["O", 0.5152, 0.1099, 0.8911], ["O", 0.1466, 0.8793, 0.7003], ["O", 0.6177, 0.7305, 0.5234], ["O", 0.8801, 0.2701, 0.04], ["B", 0.6732, 0.5368, 0.4144], ["O", 0.7451, 0.7794, 0.9849], ["B", 0.7685, 0.0578, 0.984], ["O", 0.5864, 0.8146, 0.3502], ["B", 0.3184, 0.3055, 0.8191], ["B", 0.4911, 0.1558, 0.209], ["O", 0.9924, 0.589, 0.7991], ["B", 0.9527, 0.0181, 0.0739], ["B", 0.6027, 0.0443, 0.8831], ["O", 0.7436, 0.9427, 0.6515], ["O", 0.4991, 0.7457, 0.9624], ["B", 0.7154, 0.9501, 0.7554], ["O", 0.5997, 0.1845, 0.2142], ["O", 0.2646, 0.0479, 0.2225], ["B", 0.7651, 0.3211, 0.63], ["Al", 0.6924, 0.6138, 0.7457], ["O", 0.5708, 0.6711, 0.6968], ["B", 0.2451, 0.8446, 0.6693], ["O", 0.4353, 0.9035, 0.8677], ["B", 0.7671, 0.7926, 0.8818], ["O", 0.2574, 0.3347, 0.1435], ["O", 0.9406, 0.5229, 0.1882], ["O", 0.3994, 0.693, 0.3008], ["O", 0.4305, 0.7013, 0.559], ["B", 0.7229, 0.3863, 0.8053], ["O", 0.3241, 0.591, 0.8653], ["O", 0.2787, 0.1656, 0.068], ["B", 0.0111, 0.0647, 0.5909], ["O", 0.4878, 0.8173, 0.1315], ["O", 0.1083, 0.5061, 0.1001], ["O", 0.0332, 0.7399, 0.4294], ["O", 0.7235, 0.5309, 0.5153], ["O", 0.0023, 0.1265, 0.4962], ["B", 0.027, 0.2652, 0.2773], ["O", 0.7768, 0.3417, 0.8949], ["O", 0.0535, 0.6758, 0.1553], ["O", 0.0195, 0.1109, 0.6869], ["Al", 0.9062, 0.6842, 0.7404], ["O", 0.2468, 0.7629, 0.598], ["O", 0.2714, 0.6704, 0.4475], ["B", 0.9252, 0.7409, 0.4512], ["O", 0.8751, 0.6439, 0.4768], ["B", 0.5404, 0.7021, 0.5958], ["O", 0.6261, 0.6869, 0.1], ["O", 0.6371, 0.6315, 0.3682], ["B", 0.0497, 0.4167, 0.4108], ["O", 0.3413, 0.8859, 0.7029], ["O", 0.8082, 0.6212, 0.6531], ["B", 0.4313, 0.1357, 0.8191], ["B", 0.7177, 0.412, 0.2791], ["O", 0.7333, 0.3052, 0.266], ["O", 0.1068, 0.509, 0.411]]}, "run_times": ["r²SCAN and HSE06 on the channel's crystal in our DFT code (8 atoms): 26 s on 16 vCPUs (Intel Xeon).", "melt, quench and vibrations of the glass with PET-MAD, 6 runs (130 atoms): 1,109 to 1,446 s each on 4 vCPUs (Intel Xeon).", "r²SCAN relaxation of the glass in our DFT code, 6 runs (130 atoms): 233 to 2,054 s each on 16 vCPUs (AMD EPYC, Intel Xeon).", "levels of the glass in our DFT code, once with HSE06 and twice with dielectric-dependent PBE0, 6 runs (130 atoms): 219 to 491 s each on 16 vCPUs (AMD EPYC, Intel Xeon).", "melt and quench of the insulator on the channel with PET-MAD, 10 runs (249 atoms): 876 to 1,193 s each on 16 vCPUs (AMD EPYC, Intel Xeon).", "r²SCAN relaxation of the stack in our DFT code, 10 runs (249 atoms): 139 to 665 s each on 16 vCPUs (AMD EPYC, Intel Xeon)."]}